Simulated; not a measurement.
{"formula": "Ni13Ir3", "space_group": "Amm2", "property": "Bader charges", "method": {"name": "r²SCAN, with Bader's analysis of the density", "program": "our DFT code", "known_error": "In our tests on over 100 crystals, our DFT code's and VASP's mean charges of an element differed by 0.01 e in the median, and by about 0.3 e at most, in perchlorates, where our DFT code's match a calculation with all the electrons."}, "notes": ["Sites are numbered by element in the order of the structure's list, and are given only where an element's atoms differ by 0.05 e or more.", "A Bader charge is not an oxidation state: in a salt it's usually smaller, and in an alloy it also counts how the atoms share the space.", "Our own script averages the atoms' charges, and gives any maximum of the density on a bond between two like atoms of a non-metal or metalloid to those atoms.", "Electrons between the atoms, as in an electride, count as an atom's unless the density has a maximum there.", "The values leave out spin–orbit coupling.", "The remaining notes are on the crystal's structure and ground state.", "The magnetic orders were compared without spin–orbit coupling, which is strong on Ir, and can change which is lowest.", "r²SCAN can give a metal moments that are too large, or that the real one lacks, and can choose the wrong order."], "values": {"mean_charges_e": {"Ni": 0.11, "Ir": -0.47}, "charges_of_unlike_sites_e": {"Ni1": 0.12, "Ni2": 0.05, "Ni3": 0.14, "Ni4": 0.05, "Ni5": 0.09, "Ni6": 0.16, "Ni7": 0.12}, "mean_basin_volumes_Å3": {"Ni": 10.4, "Ir": 15.7}}, "structure": {"cell": {"a": 7.144, "b": 7.141, "c": 7.142}, "sites": [["Ni", "2a", 0, 0, 0], ["Ni", "2a", 0, 0, 0.4886], ["Ni", "2b", 0.5, 0, 0.4917], ["Ni", "4c", 0.2473, 0, 0.2485], ["Ni", "4d", 0, 0.2452, 0.2451], ["Ni", "4e", 0.5, 0.246, 0.2456], ["Ni", "8f", 0.2463, 0.2487, 0.495], ["Ir", "2b", 0.5, 0, 0.9997], ["Ir", "4c", 0.2456, 0, 0.7422]], "relaxed_in": "r²SCAN", "starting_structure": "a calculated one from the Alexandria database"}, "ground_state": {"method": "r²SCAN", "program": "our DFT code", "energy_above_hull_meV_per_atom": 27, "magnetic_order": "ferromagnetic"}, "run_times": {"this_property": ["Our DFT code, r²SCAN single point with Bader charges (16 atoms, 500 k-points, spin-polarised): 2.0 min on 16 vCPUs (AMD EPYC)."]}}